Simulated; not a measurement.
{"formula": "YSiF7", "space_group": "P2_1", "property": "electronic permittivity and Born charges", "method": {"name": "HSE06 perturbation theory, with the ions held, on the structure from r²SCAN", "program": "dft", "known_error": "In our tests of HSE06 on 19 crystals without moments, the electronic permittivity was typically 2% from the measured one, and at worst 35% too low."}, "notes": ["The indices and the reflectance, at normal incidence, hold well below the gap and above the vibrations, and the polarisability is by Clausius and Mossotti's relation. A single permittivity is a mean over directions, and the single index and the reflectance follow from the mean electronic permittivity. The principal indices are listed lowest first, and the birefringence is their spread.", "Tensors have x along a and y in the plane of a and b, and a Born tensor is that of the atom at its site's listed position, with a row for each direction of the field. An element's sites are numbered in the structure's order.", "The structure's stability wasn't tested in HSE06.", "The remaining notes are on the crystal's structure and ground state.", "The gap of a halide in r²SCAN is typically 25 to 35% too narrow, by our tests."], "structure": {"cell": {"a": 5.729, "b": 5.166, "c": 7.67, "beta": 101.69}, "sites": [["Y", "2a", 0.1661, 0, 0.1877], ["Si", "2a", 0.3053, 0.0175, 0.7191], ["F", "2a", 0.0842, 0.7999, 0.7123], ["F", "2a", 0.105, 0.263, 0.7017], ["F", "2a", 0.0969, 0.6333, 0.0365], ["F", "2a", 0.2646, 0.0054, 0.4958], ["F", "2a", 0.3514, 0.0349, 0.9439], ["F", "2a", 0.485, 0.281, 0.2628], ["F", "2a", 0.48, 0.7413, 0.2801]], "relaxed_in": "r²SCAN", "starting_structure": "a guess, made by putting other elements into another crystal's structure, and relaxing or resizing it with learned potentials"}, "values": {"electronic_permittivity": 2.06, "refractive_index": 1.43, "principal_refractive_indices": [1.43, 1.431, 1.441], "birefringence": 0.01, "reflectance_below_the_gap": 0.032, "electronic_polarisability_Å3_per_formula_unit": 6.91, "electronic_permittivity_tensor": [[2.05, 0, 0.01], [0, 2.05, 0], [0.01, 0, 2.07]], "born_charges_e": [{"site": "Y", "mean": 3.74, "tensor": [[3.71, -0.02, 0.12], [-0.12, 3.69, -0.06], [0.09, 0.09, 3.83]]}, {"site": "Si", "mean": 3.83, "tensor": [[3.91, -0.04, -0.1], [0.01, 3.79, -0.02], [-0.04, 0.06, 3.8]]}, {"site": "F1", "mean": -1.04, "tensor": [[-1.22, -0.51, 0.1], [-0.56, -1.18, 0.07], [0.14, 0.1, -0.73]]}, {"site": "F2", "mean": -1.06, "tensor": [[-1.25, 0.55, 0.12], [0.54, -1.19, -0.07], [0.15, -0.1, -0.74]]}, {"site": "F3", "mean": -1.17, "tensor": [[-0.89, -0.22, -0.3], [-0.22, -1.34, -0.5], [-0.28, -0.45, -1.27]]}, {"site": "F4", "mean": -1.11, "tensor": [[-0.68, 0, -0.01], [0, -0.66, -0.04], [0.03, -0.04, -1.99]]}, {"site": "F5", "mean": -1.01, "tensor": [[-0.87, -0.01, 0.34], [-0.01, -0.68, 0.01], [0.24, -0.02, -1.47]]}, {"site": "F6", "mean": -1.08, "tensor": [[-1.31, -0.59, -0.13], [-0.6, -1.23, -0.13], [-0.15, -0.13, -0.71]]}, {"site": "F7", "mean": -1.1, "tensor": [[-1.39, 0.62, -0.14], [0.59, -1.19, 0.1], [-0.18, 0.15, -0.72]]}]}, "ground_state": {"method": "r²SCAN", "program": "dft", "energy_above_hull_meV_per_atom": 10, "magnetic_order": "none"}, "notes_on_the_results": {"notes": ["The remaining notes are on the crystal's structure and ground state.", "The crystal lies 10 meV per atom above another structure of this formula, one built by analogy with a form of YPtF₇, in space group P2_1/c."]}, "run_times": {"this_property": ["HSE06 single point (18 atoms, 12 k-points): 13 s on 16 vCPUs (AMD EPYC).", "HSE06 DFPT permittivity and Born charges with their ground state (18 atoms, 12 k-points, further k-points of its own for the field's response): 43 s on 16 vCPUs (AMD EPYC).", "Together these used 15 vCPU-minutes."]}}